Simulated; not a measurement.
{"formula": "SrAl2S4", "space_group": "Fddd", "property": "point defect", "of": {"defect": "Eu on Sr's site", "site": ["Sr", "8a", 0.125, 0.125, 0.125]}, "method": {"name": "HSE06 supercell at one k-point, with the atoms held where r²SCAN left them after a search in PBEsol, and corrected for its size", "program": "VASP 6.6.1, with our DFT code for the band gap and the permittivities, and pydefect 0.10.1 for the correction", "known_error": "Levels of a 4f shell weren't checked against measurement, but in r²SCAN Eu's lay 1.1 and 2.9 eV nearer the valence band, in two crystals, than an empirical model of spectra puts them."}, "notes": ["Where Eu has a partly filled d or f shell, its levels are less sure, since its structures and spins come from semilocal functionals, and a hybrid too can misplace such a shell. Spin–orbit coupling is left out, though it is strong in the f shell of Eu.", "Each charge's spin was set by Hund's rule. Only the nearest neighbours are listed, so longer bonds may be left out.", "The remaining notes are on the crystal's structure and ground state.", "The gap in r²SCAN is typically 20 to 30% too narrow, by our tests."], "caution": "Some of these results are doubtful; see the notes after them.", "values": {"host_band_gap_eV": 4.81, "stable_charges": [1, 0], "transition_levels": [{"charges": "+1/0", "above_valence_band_eV": 0.77, "below_conduction_band_eV": 4.04}]}, "structure": {"origin_choice": 2, "cell": {"a": 12.174, "b": 20.55, "c": 21.04}, "sites": [["Sr", "8a", 0.125, 0.125, 0.125], ["Sr", "8b", 0.125, 0.125, 0.625], ["Sr", "16g", 0.125, 0.125, 0.3736], ["Al", "32h", 0.084, 0.303, 0.2499], ["Al", "32h", 0.1219, 0.2627, 0.7504], ["S", "32h", 0.0007, 0, 0.9189], ["S", "32h", 0.0009, 0.2503, 0.6693], ["S", "32h", 0.0097, 0.3459, 0.4992], ["S", "32h", 0.014, 0.0747, 0.7507]], "relaxed_in": "r²SCAN", "starting_structure": "a calculated one from the Materials Project"}, "ground_state": {"method": "r²SCAN", "program": "our DFT code", "energy_above_hull_meV_per_atom": 0, "magnetic_order": "none"}, "notes_on_the_results": {"notes": ["Charges from +3 to −1 were calculated, in a supercell of 56 atoms whose images lie 11.9 Å apart. There, at one mean-value k-point, away from Γ, VASP relaxed 19 defect structures with PBEsol, and then, with r²SCAN, the best at each charge that the defect held. A relaxation stops, often at its first step in the second functional, once it is predicted to gain under 4 meV more in the first or 8 meV in the second, and that gain is counted. One that runs out of steps may have up to 50 meV left. The size correction (after Kumagai and Oba) uses a static permittivity of 7.4 to 8.2 by axis. Of three sites it is on the one that is lowest at a charge of +1, by 0.01 and 0.04 eV in PBEsol. Its other charges were started only there, and on another site its levels may differ.", "VASP then ran HSE06 on three of the defect's structures and on the perfect cell, with the atoms held. Those are the states that were stable in r²SCAN or might become so, with any other spin that lay lowest in PBEsol but that neither of the two could hold, and the hybrid hasn't tested any other charge. The valence-band top is the perfect cell's highest level, moved by r²SCAN's step from its k-point to the true top, and the gap of 4.8 eV is HSE06's by our DFT code.", "As the Fermi level rises through the gap, the defect's charge goes from +1 to 0. (+1/0) lies 0.77 eV above the valence-band top and 4.04 eV below the conduction-band bottom. No negative state was found to be stable in the gap (though the crossing (0/−1) lies only 0.19 eV inside the conduction band).", "Counting from the valence-band top, the study from r²SCAN's energies, in the same gap, has (+1/0) at 1.15 eV.", "At a charge of +1, with six unpaired electrons and 97% of the atoms' spin on one Eu, it has 8 S at 3.04 Å, where Sr had 8 S at 3.14 Å. At a charge of 0, with seven unpaired electrons and 99% of the atoms' spin on one Eu, it has 8 S at 3.12 Å, where Sr had 8 S at 3.14 Å.", "HSE06 often makes so wide a gap too narrow, by a few tenths of an eV or, in the widest, by over 2 eV, so levels may lie further from one edge or both than is given, and one just inside the true gap may be missed."]}, "run_times": {"this_property": ["Our DFT code, r²SCAN single point (56 atoms, 2×2×2 k-mesh): 31 s on 4 vCPUs (AMD EPYC).", "Our DFT code, HSE06 single point with band energies (56 atoms, 4 k-points, bands at 1 k-point): 3.6 min on 32 vCPUs (AMD EPYC).", "Our DFT code, r²SCAN single point with band energies (56 atoms, 3×3×3 k-mesh, bands at 4 k-points): 23 s on 16 vCPUs (AMD EPYC).", "Our DFT code, r²SCAN DFPT Γ-point phonons, permittivity and Born charges with their ground state (56 atoms, 2×2×2 k-mesh, further k-points of its own for the field's response): 3.5 min on 16 vCPUs (AMD EPYC).", "pydefect, finite-size charge corrections, 21 runs: 2 s each on 4 vCPUs, summing to 42 s.", "Its runs, timed or not, include those on the perfect crystal, and the semilocal search for the defect's structures."]}}